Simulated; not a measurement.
{"formula": "La4Sn2Sb", "space_group": "I-42d", "property": "plasma frequency and Fermi velocity", "method": {"name": "r²SCAN", "program": "The DFT code and BoltzTraP2 26.3.1", "known_error": "In our tests on 28 metals, its plasma frequencies missed the measured ones by 13% in the median and were mostly too high, most of all in the magnets Fe and FeSn, at 1.7 and 2.6 times the measured."}, "notes": ["BoltzTraP2 interpolated the bands from 59 irreducible k-points. The sums over the Fermi surface are at 300 K, without spin–orbit coupling. The plasma frequency is Drude's, unscreened. All electrons are taken to have one mean free path λ, which isn't calculated. Correlations that make electrons heavier are left out.", "These are the figures of the magnetic order that is given, and can change much with that order."], "caution": "The crystal's structure or ground state is in some doubt; see the notes after the results.", "structure": {"cell": {"a": 9.813, "c": 9.794}, "sites": [["La", "16e", 0.0708, 0.1807, 0.3061], ["Sn", "8d", 0.3741, 0.25, 0.125], ["Sb", "4a", 0, 0, 0]], "relaxed_in": "r²SCAN", "starting_structure": "a calculated one, made by putting other elements into a structure from the Materials Project or the Crystallography Open Database and relaxing it with the learned potential PET-OMat"}, "values": {"plasma_frequency_eV": 1.44, "rms_fermi_velocity_1e5_m_per_s": 1.8, "resistivity_times_mean_free_path_1e-16_ohm_m2": 47.0, "lowest_plasma_frequency_eV": 1.42, "highest_plasma_frequency_eV": 1.45, "resistivity_times_mean_free_path_along_best_axis_1e-16_ohm_m2": 46.9, "resistivity_times_mean_free_path_along_worst_axis_1e-16_ohm_m2": 47.0, "spin_polarisation_of_current_percent": 58}, "ground_state": {"method": "r²SCAN", "program": "dft", "energy_above_hull_meV_per_atom": 2, "magnetic_order": "ferromagnetic", "kind_of_order_is_decided_in_this_method": false}, "notes_on_the_results": {"notes": ["The plasma frequency is 1.45 eV in the ab plane and 1.42 along c, with a root mean square of 1.44.", "The resistivity times λ is 47.0 × 10⁻¹⁶ Ω m² in the ab plane and 46.9 along c, with a harmonic mean of 47.0.", "The mean plasma frequency is 1.28 eV for the majority spin and 0.66 eV for the minority spin, which add in squares. In these sums the two spins have 0.55 and 0.28 states per eV and atom, with root-mean-square velocities of 1.97 and 1.40 × 10⁵ m/s. With one relaxation time, the current's spin polarisation is 58%, in favour of the majority spin.", "The remaining notes are on the crystal's structure and ground state.", "The magnetic order is undecided, since the lowest states are too close to rank with confidence. DFT often gives a metal weak moments that the real one lacks, so this one's may not be real."]}, "run_times": {"this_property": ["r²SCAN single point with band energies, 3 runs (14 atoms, 192 k-points, spin-polarised): from 49 s (bands at 27 k-points) to 5.3 min (bands at 320 k-points) on 16 vCPUs (AMD EPYC), summing to 7.5 min.", "BoltzTraP2, band interpolation and Boltzmann transport, 2 runs (14 atoms, 18 bands): 3 s (27 irreducible k-points) and 3 s (59 irreducible k-points) on 4 vCPUs (AMD EPYC).", "Together these used 2.0 vCPU-hours."]}}